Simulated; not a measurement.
{"material": "amorphous La₀.₉Sc₀.₁O₁.₅ on GaN", "family": "amorphous insulators on GaN and silicon carbide", "design": {"channel": "GaN", "host": "La", "guest": "Sc", "share": 0.1, "nitrogen": 0}, "what": "one periodic stack of amorphous La₀.₉Sc₀.₁O₁.₅ and GaN(0001), with two interfaces", "formula": "Ga120La36Sc4H18N120O69", "method": "Quenched from the melt with the learned potential PET-MAD, and partly relaxed in r²SCAN with the channel's inner planes held. The barriers use this stack's line-up, HSE06 edges for the channel, and dielectric-dependent PBE0 edges for the vibrating glass. The channel is two mirrored halves, whose backs are capped with hydrogen and face each other across a gap.", "check_against_measurements": {"summary": "Barriers for holes were compared with 18 photoemission values from three groups, mostly of simple oxides on GaN. A change of insulator within one group's values was 0.63 eV off, against 1.03 eV for predicting no change, but among the metal oxides alone it was hardly better than predicting no change. Barriers for electrons failed the same check (1.6 eV off, no better than no change), and oxynitrides, the interface's own dipole and the other properties are unchecked.", "properties": {"barrier for holes": {"bar": "missed, with an error in a change of 0.63 eV, where 0.5 was allowed and predicting no change gives 1.03", "least_change_taken_as_resolved": "0.65 eV"}}, "failed": {"barrier for electrons": "an error in a change of 1.63 eV, against a bar of 0.50 and 1.60 for predicting no change"}}, "known_limit": "Against 12 measured cases on GaN and SiC, ten of this method's conduction edges were within about 0.8 eV, as often high as low. MgO's was about 3 eV too low, and that of an oxide of Al and Ti 1.5 eV too high. So a change in the barrier for electrons between insulators was no better than predicting none.", "caveats": ["By our own rule, a cell is partly crystallised if its cations' strongest Bragg peak is over half a perfect crystal's. Glassy ones have 0.15 to 0.4 of it, and some lie between.", "The hybrid's gaps of these glasses can miss those of real films by about 2 eV either way. Silica's is 9.9 eV against a measured 8.9 (Afanas'ev and Stesmans, 2000), and MgO's barriers on GaN are 2.3 eV for holes and 0.1 for electrons, against a measured 1.2 and 2.8 (Supardan and colleagues, 2019)."], "against_photoemission": "This very pair wasn't compared. In the check's La₂O₃ on GaN, the barrier for holes is 0.97 eV below one group's measured value. This design may miss by another amount.", "quench_ps": 13.8, "partly_crystallised": false, "strongest_bragg_peak_of_the_cations": 0.309, "barriers_ev": {"electrons": 1.443, "holes": 0.395}, "r2scan_gap_at_one_k_point_ev": 2.09, "largest_force_left_ev_angstrom": 0.26, "structure_from_learned_potential": {"lattice_angstrom": [[9.567, 5.524, 0.0], [-9.567, 5.524, 0.0], [0.0, 0.0, 48.241]], "sites_fractional": [["Ga", 0.0039, 0.4968, 0.5804], ["Ga", 0.1693, 0.8293, 0.5837], ["Ga", 0.9958, 0.9934, 0.5819], ["Ga", 0.1673, 0.3312, 0.574], ["Ga", 0.3327, 0.6649, 0.5828], ["Ga", 0.3337, 0.1605, 0.5853], ["Ga", 0.494, 0.4911, 0.5823], ["Ga", 0.6661, 0.8278, 0.5823], ["Ga", 0.5067, 0.9978, 0.5831], ["Ga", 0.6658, 0.336, 0.5826], ["Ga", 0.8339, 0.6617, 0.5715], ["Ga", 0.8337, 0.1656, 0.5842], ["N", 0.1683, 0.6653, 0.5681], ["N", 0.3352, 0.9969, 0.5701], ["N", 0.167, 0.1617, 0.5697], ["N", 0.3332, 0.4996, 0.5675], ["N", 0.5008, 0.8281, 0.5685], ["N", 0.4953, 0.3267, 0.569], ["N", 0.6634, 0.659, 0.5682], ["N", 0.8308, 0.9972, 0.5692], ["N", 0.6702, 0.1703, 0.5695], ["N", 0.8361, 0.4954, 0.5671], ["N", 0.0033, 0.8304, 0.5678], ["N", 0.9985, 0.3275, 0.5675], ["Ga", 0.1677, 0.6674, 0.5279], ["Ga", 0.3343, 0.9999, 0.529], ["Ga", 0.1677, 0.1644, 0.5275], ["Ga", 0.3349, 0.5023, 0.5268], ["Ga", 0.4998, 0.8331, 0.5282], ["Ga", 0.499, 0.3318, 0.5284], ["Ga", 0.6636, 0.6662, 0.5268], ["Ga", 0.8325, 0.0001, 0.5284], ["Ga", 0.6669, 0.1667, 0.5287], ["Ga", 0.8332, 0.4963, 0.5263], ["Ga", 0.0035, 0.8354, 0.5267], ["Ga", 0.9977, 0.3318, 0.5268], ["N", 0.0, 0.5, 0.5145], ["N", 0.1667, 0.8333, 0.5145], ["N", 0.0, 0.0, 0.5145], ["N", 0.1667, 0.3333, 0.5145], ["N", 0.3333, 0.6667, 0.5145], ["N", 0.3333, 0.1667, 0.5145], ["N", 0.5, 0.5, 0.5145], ["N", 0.6667, 0.8333, 0.5145], ["N", 0.5, 0.0, 0.5145], ["N", 0.6667, 0.3333, 0.5145], ["N", 0.8333, 0.6667, 0.5145], ["N", 0.8333, 0.1667, 0.5145], ["Ga", 0.0, 0.5, 0.4739], ["Ga", 0.1667, 0.8333, 0.4739], ["Ga", 0.0, 0.0, 0.4739], ["Ga", 0.1667, 0.3333, 0.4739], ["Ga", 0.3333, 0.6667, 0.4739], ["Ga", 0.3333, 0.1667, 0.4739], ["Ga", 0.5, 0.5, 0.4739], ["Ga", 0.6667, 0.8333, 0.4739], ["Ga", 0.5, 0.0, 0.4739], ["Ga", 0.6667, 0.3333, 0.4739], ["Ga", 0.8333, 0.6667, 0.4739], ["Ga", 0.8333, 0.1667, 0.4739], ["N", 0.1667, 0.6667, 0.4607], ["N", 0.3333, 1.0, 0.4607], ["N", 0.1667, 0.1667, 0.4607], ["N", 0.3333, 0.5, 0.4607], ["N", 0.5, 0.8333, 0.4607], ["N", 0.5, 0.3333, 0.4607], ["N", 0.6667, 0.6667, 0.4607], ["N", 0.8333, 1.0, 0.4607], ["N", 0.6667, 0.1667, 0.4607], ["N", 0.8333, 0.5, 0.4607], ["N", 0.0, 0.8333, 0.4607], ["N", 1.0, 0.3333, 0.4607], ["Ga", 0.1667, 0.6667, 0.4201], ["Ga", 0.3333, 1.0, 0.4201], ["Ga", 0.1667, 0.1667, 0.4201], ["Ga", 0.3333, 0.5, 0.4201], ["Ga", 0.5, 0.8333, 0.4201], ["Ga", 0.5, 0.3333, 0.4201], ["Ga", 0.6667, 0.6667, 0.4201], ["Ga", 0.8333, 1.0, 0.4201], ["Ga", 0.6667, 0.1667, 0.4201], ["Ga", 0.8333, 0.5, 0.4201], ["Ga", 0.0, 0.8333, 0.4201], ["Ga", 1.0, 0.3333, 0.4201], ["N", 0.0, 0.5, 0.4068], ["N", 0.1667, 0.8333, 0.4068], ["N", 0.0, 0.0, 0.4068], ["N", 0.1667, 0.3333, 0.4068], ["N", 0.3333, 0.6667, 0.4068], ["N", 0.3333, 0.1667, 0.4068], ["N", 0.5, 0.5, 0.4068], ["N", 0.6667, 0.8333, 0.4068], ["N", 0.5, 0.0, 0.4068], ["N", 0.6667, 0.3333, 0.4068], ["N", 0.8333, 0.6667, 0.4068], ["N", 0.8333, 0.1667, 0.4068], ["Ga", 0.0, 0.5, 0.3663], ["Ga", 0.1667, 0.8333, 0.3663], ["Ga", 0.0, 0.0, 0.3663], ["Ga", 0.1667, 0.3333, 0.3663], ["Ga", 0.3333, 0.6667, 0.3663], ["Ga", 0.3333, 0.1667, 0.3663], ["Ga", 0.5, 0.5, 0.3663], ["Ga", 0.6667, 0.8333, 0.3663], ["Ga", 0.5, 0.0, 0.3663], ["Ga", 0.6667, 0.3333, 0.3663], ["Ga", 0.8333, 0.6667, 0.3663], ["Ga", 0.8333, 0.1667, 0.3663], ["N", 0.1667, 0.6667, 0.353], ["N", 0.3333, 1.0, 0.353], ["N", 0.1667, 0.1667, 0.353], ["N", 0.3333, 0.5, 0.353], ["N", 0.5, 0.8333, 0.353], ["N", 0.5, 0.3333, 0.353], ["N", 0.6667, 0.6667, 0.353], ["N", 0.8333, 1.0, 0.353], ["N", 0.6667, 0.1667, 0.353], ["N", 0.8333, 0.5, 0.353], ["N", 0.0, 0.8333, 0.353], ["N", 1.0, 0.3333, 0.353], ["H", 0.3333, 1.0, 0.3318], ["H", 0.1667, 0.1667, 0.3318], ["H", 0.3333, 0.5, 0.3318], ["H", 0.5, 0.8333, 0.3318], ["H", 0.6667, 0.6667, 0.3318], ["H", 0.6667, 0.1667, 0.3318], ["H", 0.8333, 0.5, 0.3318], ["H", 0.0, 0.8333, 0.3318], ["H", 1.0, 0.3333, 0.3318], ["Ga", 0.9844, 0.4852, 0.0025], ["Ga", 0.1661, 0.8291, 0.9961], ["Ga", 0.0023, 0.0046, 0.9961], ["Ga", 0.1695, 0.3395, 0.9985], ["Ga", 0.3393, 0.67, 0.999], ["Ga", 0.3437, 0.1678, 0.9973], ["Ga", 0.501, 0.5037, 0.9986], ["Ga", 0.6697, 0.8368, 0.9994], ["Ga", 0.5049, 0.0014, 0.001], ["Ga", 0.6864, 0.3323, 0.0035], ["Ga", 0.8315, 0.6658, 0.0002], ["Ga", 0.8363, 0.1838, 0.006], ["N", 0.1612, 0.6589, 0.0105], ["N", 0.3322, 0.9963, 0.0116], ["N", 0.1741, 0.1707, 0.0102], ["N", 0.3359, 0.5016, 0.0128], ["N", 0.5024, 0.8345, 0.0135], ["N", 0.512, 0.3365, 0.0107], ["N", 0.6668, 0.6696, 0.013], ["N", 0.8382, 0.0101, 0.0117], ["N", 0.6632, 0.1622, 0.0175], ["N", 0.8356, 0.5067, 0.0164], ["N", 0.0018, 0.8372, 0.0108], ["N", 0.0096, 0.3368, 0.016], ["Ga", 0.1665, 0.6665, 0.0528], ["Ga", 0.3326, 0.9994, 0.0529], ["Ga", 0.1675, 0.167, 0.0523], ["Ga", 0.3336, 0.5003, 0.0534], ["Ga", 0.5005, 0.8334, 0.0538], ["Ga", 0.501, 0.3339, 0.053], ["Ga", 0.6664, 0.6667, 0.0535], ["Ga", 0.8343, 0.0, 0.0535], ["Ga", 0.6651, 0.1655, 0.0566], ["Ga", 0.8338, 0.5015, 0.0557], ["Ga", 0.001, 0.8343, 0.0525], ["Ga", 0.0027, 0.3346, 0.0558], ["N", 0.0, 0.5, 0.0671], ["N", 0.1667, 0.8333, 0.0671], ["N", 0.0, 0.0, 0.0671], ["N", 0.1667, 0.3333, 0.0671], ["N", 0.3333, 0.6667, 0.0671], ["N", 0.3333, 0.1667, 0.0671], ["N", 0.5, 0.5, 0.0671], ["N", 0.6667, 0.8333, 0.0671], ["N", 0.5, 0.0, 0.0671], ["N", 0.6667, 0.3333, 0.0671], ["N", 0.8333, 0.6667, 0.0671], ["N", 0.8333, 0.1667, 0.0671], ["Ga", 0.0, 0.5, 0.1077], ["Ga", 0.1667, 0.8333, 0.1077], ["Ga", 0.0, 0.0, 0.1077], ["Ga", 0.1667, 0.3333, 0.1077], ["Ga", 0.3333, 0.6667, 0.1077], ["Ga", 0.3333, 0.1667, 0.1077], ["Ga", 0.5, 0.5, 0.1077], ["Ga", 0.6667, 0.8333, 0.1077], ["Ga", 0.5, 0.0, 0.1077], ["Ga", 0.6667, 0.3333, 0.1077], ["Ga", 0.8333, 0.6667, 0.1077], ["Ga", 0.8333, 0.1667, 0.1077], ["N", 0.1667, 0.6667, 0.1209], ["N", 0.3333, 1.0, 0.1209], ["N", 0.1667, 0.1667, 0.1209], ["N", 0.3333, 0.5, 0.1209], ["N", 0.5, 0.8333, 0.1209], ["N", 0.5, 0.3333, 0.1209], ["N", 0.6667, 0.6667, 0.1209], ["N", 0.8333, 1.0, 0.1209], ["N", 0.6667, 0.1667, 0.1209], ["N", 0.8333, 0.5, 0.1209], ["N", 0.0, 0.8333, 0.1209], ["N", 1.0, 0.3333, 0.1209], ["Ga", 0.1667, 0.6667, 0.1615], ["Ga", 0.3333, 1.0, 0.1615], ["Ga", 0.1667, 0.1667, 0.1615], ["Ga", 0.3333, 0.5, 0.1615], ["Ga", 0.5, 0.8333, 0.1615], ["Ga", 0.5, 0.3333, 0.1615], ["Ga", 0.6667, 0.6667, 0.1615], ["Ga", 0.8333, 1.0, 0.1615], ["Ga", 0.6667, 0.1667, 0.1615], ["Ga", 0.8333, 0.5, 0.1615], ["Ga", 0.0, 0.8333, 0.1615], ["Ga", 1.0, 0.3333, 0.1615], ["N", 0.0, 0.5, 0.1748], ["N", 0.1667, 0.8333, 0.1748], ["N", 0.0, 0.0, 0.1748], ["N", 0.1667, 0.3333, 0.1748], ["N", 0.3333, 0.6667, 0.1748], ["N", 0.3333, 0.1667, 0.1748], ["N", 0.5, 0.5, 0.1748], ["N", 0.6667, 0.8333, 0.1748], ["N", 0.5, 0.0, 0.1748], ["N", 0.6667, 0.3333, 0.1748], ["N", 0.8333, 0.6667, 0.1748], ["N", 0.8333, 0.1667, 0.1748], ["Ga", 0.0, 0.5, 0.2153], ["Ga", 0.1667, 0.8333, 0.2153], ["Ga", 0.0, 0.0, 0.2153], ["Ga", 0.1667, 0.3333, 0.2153], ["Ga", 0.3333, 0.6667, 0.2153], ["Ga", 0.3333, 0.1667, 0.2153], ["Ga", 0.5, 0.5, 0.2153], ["Ga", 0.6667, 0.8333, 0.2153], ["Ga", 0.5, 0.0, 0.2153], ["Ga", 0.6667, 0.3333, 0.2153], ["Ga", 0.8333, 0.6667, 0.2153], ["Ga", 0.8333, 0.1667, 0.2153], ["N", 0.1667, 0.6667, 0.2286], ["N", 0.3333, 1.0, 0.2286], ["N", 0.1667, 0.1667, 0.2286], ["N", 0.3333, 0.5, 0.2286], ["N", 0.5, 0.8333, 0.2286], ["N", 0.5, 0.3333, 0.2286], ["N", 0.6667, 0.6667, 0.2286], ["N", 0.8333, 1.0, 0.2286], ["N", 0.6667, 0.1667, 0.2286], ["N", 0.8333, 0.5, 0.2286], ["N", 0.0, 0.8333, 0.2286], ["N", 1.0, 0.3333, 0.2286], ["H", 0.3333, 1.0, 0.2498], ["H", 0.1667, 0.1667, 0.2498], ["H", 0.3333, 0.5, 0.2498], ["H", 0.5, 0.8333, 0.2498], ["H", 0.6667, 0.6667, 0.2498], ["H", 0.6667, 0.1667, 0.2498], ["H", 0.8333, 0.5, 0.2498], ["H", 0.0, 0.8333, 0.2498], ["H", 1.0, 0.3333, 0.2498], ["O", 0.3155, 0.6178, 0.9006], ["La", 0.7186, 0.9904, 0.6515], ["O", 0.3716, 0.1785, 0.9587], ["O", 0.5748, 0.2982, 0.8115], ["O", 0.7264, 0.2412, 0.7605], ["O", 0.1867, 0.9917, 0.9098], ["O", 0.6869, 0.8527, 0.9615], ["La", 0.4723, 0.9289, 0.7948], ["La", 0.8736, 0.6868, 0.7768], ["O", 0.9539, 0.6051, 0.6612], ["La", 0.7784, 0.8851, 0.8173], ["La", 0.1782, 0.0982, 0.7914], ["La", 0.0973, 0.3162, 0.8522], ["O", 0.5577, 0.0494, 0.9646], ["O", 0.4611, 0.9439, 0.8527], ["O", 0.637, 0.7316, 0.7195], ["O", 0.5639, 0.2391, 0.9077], ["O", 0.6317, 0.5896, 0.6646], ["O", 0.5112, 0.8097, 0.6668], ["O", 0.0092, 0.48, 0.6178], ["O", 0.9255, 0.0675, 0.8497], ["La", 0.022, 0.5539, 0.711], ["O", 0.964, 0.5502, 0.7955], ["La", 0.903, 0.1834, 0.7577], ["O", 0.6343, 0.7755, 0.8629], ["O", 0.9983, 0.0128, 0.9574], ["O", 0.9243, 0.7242, 0.7264], ["La", 0.3908, 0.7031, 0.8544], ["La", 0.1211, 0.1064, 0.6546], ["O", 0.5964, 0.9404, 0.9138], ["La", 0.8636, 0.918, 0.7181], ["O", 0.3719, 0.5705, 0.7482], ["Sc", 0.1427, 0.6374, 0.6411], ["O", 0.4879, 0.4997, 0.9598], ["O", 0.7846, 0.3988, 0.6997], ["O", 0.2062, 0.63, 0.68], ["O", 0.6887, 0.6072, 0.911], ["La", 0.6209, 0.4205, 0.9419], ["La", 0.3924, 0.0035, 0.9315], ["La", 0.2701, 0.3405, 0.7265], ["La", 0.0479, 0.6878, 0.835], ["O", 0.338, 0.0454, 0.7688], ["O", 0.667, 0.7945, 0.6203], ["O", 0.8561, 0.2103, 0.9035], ["O", 0.2802, 0.3144, 0.6771], ["O", 0.8289, 0.3292, 0.9763], ["O", 0.2936, 0.4862, 0.8292], ["Sc", 0.5785, 0.7199, 0.761], ["La", 0.5284, 0.2841, 0.7649], ["O", 0.7043, 0.053, 0.8099], ["O", 0.5348, 0.7317, 0.8027], ["La", 0.1897, 0.197, 0.9352], ["O", 0.2581, 0.7262, 0.8149], ["O", 0.0851, 0.1046, 0.741], ["O", 0.2579, 0.1525, 0.8365], ["La", 0.5337, 0.7019, 0.929], ["Sc", 0.7141, 0.6456, 0.8689], ["La", 0.1921, 0.535, 0.7823], ["La", 0.8281, 0.3902, 0.8913], ["O", 0.8494, 0.1777, 0.6222], ["O", 0.6817, 0.3944, 0.619], ["O", 0.189, 0.9824, 0.6793], ["O", 0.7482, 0.6536, 0.8227], ["La", 0.6929, 0.0304, 0.8703], ["O", 0.5326, 0.876, 0.7535], ["O", 0.9801, 0.576, 0.9183], ["La", 0.2135, 0.9312, 0.7261], ["O", 0.8825, 0.915, 0.6703], ["O", 0.3605, 0.6884, 0.961], ["O", 0.1718, 0.8156, 0.9576], ["O", 0.9304, 0.7514, 0.8732], ["O", 0.5351, 0.9916, 0.6198], ["La", 0.8627, 0.7391, 0.6427], ["O", 0.3257, 0.1514, 0.624], ["O", 0.9855, 0.959, 0.6186], ["O", 0.8034, 0.8683, 0.7687], ["La", 0.9676, 0.7726, 0.9304], ["O", 0.198, 0.7222, 0.7391], ["La", 0.3763, 0.9677, 0.6531], ["O", 0.1537, 0.2242, 0.8896], ["La", 0.7667, 0.0798, 0.9446], ["O", 0.4553, 0.4789, 0.6192], ["O", 0.7914, 0.0868, 0.7048], ["O", 0.1648, 0.8109, 0.6218], ["La", 0.1605, 0.5576, 0.9369], ["O", 0.1397, 0.3535, 0.9608], ["La", 0.5042, 0.4892, 0.8143], ["La", 0.6804, 0.5477, 0.7109], ["O", 0.0178, 0.2956, 0.7978], ["O", 0.0703, 0.3879, 0.7387], ["La", 0.6323, 0.1627, 0.7118], ["O", 0.3251, 0.6544, 0.621], ["O", 0.5833, 0.1795, 0.6648], ["O", 0.6399, 0.5488, 0.7642], ["O", 0.0293, 0.8673, 0.8095], ["La", 0.8176, 0.3574, 0.6484], ["La", 0.4856, 0.3441, 0.6535], ["La", 0.8013, 0.3091, 0.8126], ["O", 0.985, 0.4576, 0.8527], ["La", 0.4097, 0.749, 0.712], ["O", 0.4895, 0.3231, 0.7177], ["La", 0.0848, 0.0047, 0.8681], ["La", 0.4804, 0.2113, 0.8582], ["O", 0.41, 0.9614, 0.7038], ["Sc", 0.4923, 0.6553, 0.6409], ["O", 0.8145, 0.6179, 0.9636], ["O", 0.5609, 0.4495, 0.8594], ["O", 0.3409, 0.3174, 0.7758], ["O", 0.7034, 0.2379, 0.8557]]}, "structure_after_r2scan": {"lattice_angstrom": [[9.567, 5.524, 0.0], [-9.567, 5.524, 0.0], [0.0, 0.0, 48.241]], "sites_fractional": [["Ga", 0.003, 0.498, 0.5814], ["Ga", 0.1662, 0.8284, 0.5839], ["Ga", 0.9942, 0.9935, 0.5817], ["Ga", 0.1671, 0.3345, 0.5744], ["Ga", 0.3313, 0.6658, 0.5832], ["Ga", 0.3306, 0.1645, 0.5851], ["Ga", 0.4935, 0.4941, 0.5828], ["Ga", 0.665, 0.8321, 0.583], ["Ga", 0.5019, 0.9992, 0.5829], ["Ga", 0.6634, 0.3369, 0.5827], ["Ga", 0.8316, 0.662, 0.5742], ["Ga", 0.8336, 0.1675, 0.5848], ["N", 0.1666, 0.6655, 0.5682], ["N", 0.3307, 0.9987, 0.57], ["N", 0.1643, 0.1637, 0.5692], ["N", 0.3328, 0.5016, 0.5673], ["N", 0.499, 0.8304, 0.5686], ["N", 0.4938, 0.3293, 0.5688], ["N", 0.6633, 0.6626, 0.5688], ["N", 0.8302, 0.9993, 0.5691], ["N", 0.669, 0.1712, 0.5696], ["N", 0.8354, 0.497, 0.5675], ["N", 0.0008, 0.8297, 0.5679], ["N", 0.9976, 0.3296, 0.5677], ["Ga", 0.1675, 0.6673, 0.5283], ["Ga", 0.3335, 0.0001, 0.5292], ["Ga", 0.1673, 0.1648, 0.5278], ["Ga", 0.3349, 0.5026, 0.5271], ["Ga", 0.4996, 0.8332, 0.5285], ["Ga", 0.4988, 0.3322, 0.5286], ["Ga", 0.6642, 0.6666, 0.5276], ["Ga", 0.8321, 0.0004, 0.5287], ["Ga", 0.667, 0.167, 0.529], ["Ga", 0.8334, 0.4976, 0.527], ["Ga", 0.0025, 0.8343, 0.5273], ["Ga", 0.9975, 0.3322, 0.5273], ["N", 0.0, 0.5, 0.5145], ["N", 0.1667, 0.8333, 0.5145], ["N", 0.0, 0.0, 0.5145], ["N", 0.1667, 0.3333, 0.5145], ["N", 0.3333, 0.6667, 0.5145], ["N", 0.3333, 0.1667, 0.5145], ["N", 0.5, 0.5, 0.5145], ["N", 0.6667, 0.8333, 0.5145], ["N", 0.5, 0.0, 0.5145], ["N", 0.6667, 0.3333, 0.5145], ["N", 0.8333, 0.6667, 0.5145], ["N", 0.8333, 0.1667, 0.5145], ["Ga", 0.0, 0.5, 0.4739], ["Ga", 0.1667, 0.8333, 0.4739], ["Ga", 0.0, 0.0, 0.4739], ["Ga", 0.1667, 0.3333, 0.4739], ["Ga", 0.3333, 0.6667, 0.4739], ["Ga", 0.3333, 0.1667, 0.4739], ["Ga", 0.5, 0.5, 0.4739], ["Ga", 0.6667, 0.8333, 0.4739], ["Ga", 0.5, 0.0, 0.4739], ["Ga", 0.6667, 0.3333, 0.4739], ["Ga", 0.8333, 0.6667, 0.4739], ["Ga", 0.8333, 0.1667, 0.4739], ["N", 0.1667, 0.6667, 0.4607], ["N", 0.3333, 1.0, 0.4607], ["N", 0.1667, 0.1667, 0.4607], ["N", 0.3333, 0.5, 0.4607], ["N", 0.5, 0.8333, 0.4607], ["N", 0.5, 0.3333, 0.4607], ["N", 0.6667, 0.6667, 0.4607], ["N", 0.8333, 1.0, 0.4607], ["N", 0.6667, 0.1667, 0.4607], ["N", 0.8333, 0.5, 0.4607], ["N", 0.0, 0.8333, 0.4607], ["N", 1.0, 0.3333, 0.4607], ["Ga", 0.1667, 0.6667, 0.4201], ["Ga", 0.3333, 1.0, 0.4201], ["Ga", 0.1667, 0.1667, 0.4201], ["Ga", 0.3333, 0.5, 0.4201], ["Ga", 0.5, 0.8333, 0.4201], ["Ga", 0.5, 0.3333, 0.4201], ["Ga", 0.6667, 0.6667, 0.4201], ["Ga", 0.8333, 1.0, 0.4201], ["Ga", 0.6667, 0.1667, 0.4201], ["Ga", 0.8333, 0.5, 0.4201], ["Ga", 0.0, 0.8333, 0.4201], ["Ga", 1.0, 0.3333, 0.4201], ["N", 0.0, 0.5, 0.4068], ["N", 0.1667, 0.8333, 0.4068], ["N", 0.0, 0.0, 0.4068], ["N", 0.1667, 0.3333, 0.4068], ["N", 0.3333, 0.6667, 0.4068], ["N", 0.3333, 0.1667, 0.4068], ["N", 0.5, 0.5, 0.4068], ["N", 0.6667, 0.8333, 0.4068], ["N", 0.5, 0.0, 0.4068], ["N", 0.6667, 0.3333, 0.4068], ["N", 0.8333, 0.6667, 0.4068], ["N", 0.8333, 0.1667, 0.4068], ["Ga", 0.0, 0.5, 0.3663], ["Ga", 0.1667, 0.8333, 0.3663], ["Ga", 0.0, 0.0, 0.3663], ["Ga", 0.1667, 0.3333, 0.3663], ["Ga", 0.3333, 0.6667, 0.3663], ["Ga", 0.3333, 0.1667, 0.3663], ["Ga", 0.5, 0.5, 0.3663], ["Ga", 0.6667, 0.8333, 0.3663], ["Ga", 0.5, 0.0, 0.3663], ["Ga", 0.6667, 0.3333, 0.3663], ["Ga", 0.8333, 0.6667, 0.3663], ["Ga", 0.8333, 0.1667, 0.3663], ["N", 0.1667, 0.6667, 0.353], ["N", 0.3333, 1.0, 0.353], ["N", 0.1667, 0.1667, 0.353], ["N", 0.3333, 0.5, 0.353], ["N", 0.5, 0.8333, 0.353], ["N", 0.5, 0.3333, 0.353], ["N", 0.6667, 0.6667, 0.353], ["N", 0.8333, 1.0, 0.353], ["N", 0.6667, 0.1667, 0.353], ["N", 0.8333, 0.5, 0.353], ["N", 0.0, 0.8333, 0.353], ["N", 1.0, 0.3333, 0.353], ["H", 0.3333, 1.0, 0.3318], ["H", 0.1667, 0.1667, 0.3318], ["H", 0.3333, 0.5, 0.3318], ["H", 0.5, 0.8333, 0.3318], ["H", 0.6667, 0.6667, 0.3318], ["H", 0.6667, 0.1667, 0.3318], ["H", 0.8333, 0.5, 0.3318], ["H", 0.0, 0.8333, 0.3318], ["H", 1.0, 0.3333, 0.3318], ["Ga", 0.9826, 0.4865, 0.0024], ["Ga", 0.1627, 0.8316, 0.9959], ["Ga", 1.0, 0.0055, 0.9964], ["Ga", 0.1664, 0.3419, 0.9987], ["Ga", 0.3357, 0.672, 0.9985], ["Ga", 0.3395, 0.1705, 0.9973], ["Ga", 0.498, 0.5077, 0.9984], ["Ga", 0.6678, 0.8411, 0.9983], ["Ga", 0.5009, 0.0047, 0.0008], ["Ga", 0.6839, 0.3326, 0.0027], ["Ga", 0.829, 0.6661, 0.9999], ["Ga", 0.8356, 0.1847, 0.0061], ["N", 0.1589, 0.6615, 0.0106], ["N", 0.3288, 0.9989, 0.0119], ["N", 0.1709, 0.1729, 0.0108], ["N", 0.3333, 0.5043, 0.013], ["N", 0.5001, 0.8372, 0.0131], ["N", 0.5103, 0.3395, 0.0105], ["N", 0.6652, 0.6734, 0.0126], ["N", 0.8363, 0.0109, 0.0119], ["N", 0.6619, 0.1632, 0.0174], ["N", 0.8329, 0.5067, 0.0162], ["N", 0.9988, 0.8375, 0.0112], ["N", 0.0072, 0.3389, 0.0165], ["Ga", 0.1661, 0.6667, 0.0525], ["Ga", 0.332, 0.9997, 0.0527], ["Ga", 0.1671, 0.1673, 0.0522], ["Ga", 0.3332, 0.5006, 0.0532], ["Ga", 0.5003, 0.8338, 0.0533], ["Ga", 0.5012, 0.3344, 0.0526], ["Ga", 0.6663, 0.6675, 0.0531], ["Ga", 0.834, 0.0, 0.0532], ["Ga", 0.6649, 0.1656, 0.0563], ["Ga", 0.8335, 0.5015, 0.0554], ["Ga", 0.0005, 0.8342, 0.0523], ["Ga", 0.0026, 0.3348, 0.0558], ["N", 0.0, 0.5, 0.0671], ["N", 0.1667, 0.8333, 0.0671], ["N", 0.0, 0.0, 0.0671], ["N", 0.1667, 0.3333, 0.0671], ["N", 0.3333, 0.6667, 0.0671], ["N", 0.3333, 0.1667, 0.0671], ["N", 0.5, 0.5, 0.0671], ["N", 0.6667, 0.8333, 0.0671], ["N", 0.5, 0.0, 0.0671], ["N", 0.6667, 0.3333, 0.0671], ["N", 0.8333, 0.6667, 0.0671], ["N", 0.8333, 0.1667, 0.0671], ["Ga", 0.0, 0.5, 0.1077], ["Ga", 0.1667, 0.8333, 0.1077], ["Ga", 0.0, 0.0, 0.1077], ["Ga", 0.1667, 0.3333, 0.1077], ["Ga", 0.3333, 0.6667, 0.1077], ["Ga", 0.3333, 0.1667, 0.1077], ["Ga", 0.5, 0.5, 0.1077], ["Ga", 0.6667, 0.8333, 0.1077], ["Ga", 0.5, 0.0, 0.1077], ["Ga", 0.6667, 0.3333, 0.1077], ["Ga", 0.8333, 0.6667, 0.1077], ["Ga", 0.8333, 0.1667, 0.1077], ["N", 0.1667, 0.6667, 0.1209], ["N", 0.3333, 1.0, 0.1209], ["N", 0.1667, 0.1667, 0.1209], ["N", 0.3333, 0.5, 0.1209], ["N", 0.5, 0.8333, 0.1209], ["N", 0.5, 0.3333, 0.1209], ["N", 0.6667, 0.6667, 0.1209], ["N", 0.8333, 1.0, 0.1209], ["N", 0.6667, 0.1667, 0.1209], ["N", 0.8333, 0.5, 0.1209], ["N", 0.0, 0.8333, 0.1209], ["N", 1.0, 0.3333, 0.1209], ["Ga", 0.1667, 0.6667, 0.1615], ["Ga", 0.3333, 1.0, 0.1615], ["Ga", 0.1667, 0.1667, 0.1615], ["Ga", 0.3333, 0.5, 0.1615], ["Ga", 0.5, 0.8333, 0.1615], ["Ga", 0.5, 0.3333, 0.1615], ["Ga", 0.6667, 0.6667, 0.1615], ["Ga", 0.8333, 1.0, 0.1615], ["Ga", 0.6667, 0.1667, 0.1615], ["Ga", 0.8333, 0.5, 0.1615], ["Ga", 0.0, 0.8333, 0.1615], ["Ga", 1.0, 0.3333, 0.1615], ["N", 0.0, 0.5, 0.1748], ["N", 0.1667, 0.8333, 0.1748], ["N", 0.0, 0.0, 0.1748], ["N", 0.1667, 0.3333, 0.1748], ["N", 0.3333, 0.6667, 0.1748], ["N", 0.3333, 0.1667, 0.1748], ["N", 0.5, 0.5, 0.1748], ["N", 0.6667, 0.8333, 0.1748], ["N", 0.5, 0.0, 0.1748], ["N", 0.6667, 0.3333, 0.1748], ["N", 0.8333, 0.6667, 0.1748], ["N", 0.8333, 0.1667, 0.1748], ["Ga", 0.0, 0.5, 0.2153], ["Ga", 0.1667, 0.8333, 0.2153], ["Ga", 0.0, 0.0, 0.2153], ["Ga", 0.1667, 0.3333, 0.2153], ["Ga", 0.3333, 0.6667, 0.2153], ["Ga", 0.3333, 0.1667, 0.2153], ["Ga", 0.5, 0.5, 0.2153], ["Ga", 0.6667, 0.8333, 0.2153], ["Ga", 0.5, 0.0, 0.2153], ["Ga", 0.6667, 0.3333, 0.2153], ["Ga", 0.8333, 0.6667, 0.2153], ["Ga", 0.8333, 0.1667, 0.2153], ["N", 0.1667, 0.6667, 0.2286], ["N", 0.3333, 1.0, 0.2286], ["N", 0.1667, 0.1667, 0.2286], ["N", 0.3333, 0.5, 0.2286], ["N", 0.5, 0.8333, 0.2286], ["N", 0.5, 0.3333, 0.2286], ["N", 0.6667, 0.6667, 0.2286], ["N", 0.8333, 1.0, 0.2286], ["N", 0.6667, 0.1667, 0.2286], ["N", 0.8333, 0.5, 0.2286], ["N", 0.0, 0.8333, 0.2286], ["N", 1.0, 0.3333, 0.2286], ["H", 0.3333, 1.0, 0.2498], ["H", 0.1667, 0.1667, 0.2498], ["H", 0.3333, 0.5, 0.2498], ["H", 0.5, 0.8333, 0.2498], ["H", 0.6667, 0.6667, 0.2498], ["H", 0.6667, 0.1667, 0.2498], ["H", 0.8333, 0.5, 0.2498], ["H", 0.0, 0.8333, 0.2498], ["H", 1.0, 0.3333, 0.2498], ["O", 0.3056, 0.6355, 0.9005], ["La", 0.688, 0.0047, 0.6526], ["O", 0.3583, 0.1852, 0.959], ["O", 0.5386, 0.31, 0.8114], ["O", 0.697, 0.2651, 0.7605], ["O", 0.1707, 0.0023, 0.9082], ["O", 0.6789, 0.8676, 0.9607], ["La", 0.4433, 0.9559, 0.7947], ["La", 0.8502, 0.7154, 0.7754], ["O", 0.961, 0.6148, 0.6622], ["La", 0.7511, 0.9045, 0.8179], ["La", 0.1474, 0.1189, 0.79], ["La", 0.0725, 0.3285, 0.8513], ["O", 0.5444, 0.0662, 0.9648], ["O", 0.4397, 0.9652, 0.8521], ["O", 0.6082, 0.754, 0.7202], ["O", 0.5276, 0.247, 0.9074], ["O", 0.6246, 0.6068, 0.6648], ["O", 0.4874, 0.8096, 0.6669], ["O", 0.0075, 0.4805, 0.6187], ["O", 0.8938, 0.0812, 0.8513], ["La", 0.9998, 0.5542, 0.7114], ["O", 0.9339, 0.5743, 0.7946], ["La", 0.858, 0.1897, 0.7611], ["O", 0.6116, 0.7929, 0.8653], ["O", 0.9954, 0.0098, 0.9581], ["O", 0.8945, 0.757, 0.7248], ["La", 0.369, 0.7225, 0.8536], ["La", 0.0926, 0.1401, 0.6515], ["O", 0.5732, 0.9569, 0.9142], ["La", 0.8334, 0.9471, 0.7178], ["O", 0.3433, 0.5954, 0.7489], ["Sc", 0.145, 0.6326, 0.6426], ["O", 0.4789, 0.5112, 0.9602], ["O", 0.7573, 0.4201, 0.6981], ["O", 0.1847, 0.5964, 0.6823], ["O", 0.6765, 0.6157, 0.9108], ["La", 0.6036, 0.4273, 0.9412], ["La", 0.3772, 0.0116, 0.9304], ["La", 0.2362, 0.3608, 0.7261], ["La", 0.0216, 0.7089, 0.8339], ["O", 0.3055, 0.0644, 0.768], ["O", 0.661, 0.8128, 0.6208], ["O", 0.8251, 0.2358, 0.9042], ["O", 0.2617, 0.3157, 0.6771], ["O", 0.8266, 0.3277, 0.9763], ["O", 0.2658, 0.505, 0.8286], ["Sc", 0.5497, 0.7441, 0.7613], ["La", 0.495, 0.3015, 0.7643], ["O", 0.6841, 0.0805, 0.8079], ["O", 0.5084, 0.752, 0.8037], ["La", 0.1759, 0.2005, 0.935], ["O", 0.2332, 0.7483, 0.8147], ["O", 0.0633, 0.1198, 0.7396], ["O", 0.2235, 0.1809, 0.8363], ["La", 0.5233, 0.7175, 0.9277], ["Sc", 0.6919, 0.6627, 0.8683], ["La", 0.1675, 0.5449, 0.784], ["La", 0.8104, 0.4219, 0.8894], ["O", 0.8513, 0.181, 0.6227], ["O", 0.6759, 0.4016, 0.6182], ["O", 0.1305, 0.9734, 0.6734], ["O", 0.7243, 0.6732, 0.8238], ["La", 0.6685, 0.0555, 0.8706], ["O", 0.5058, 0.9009, 0.7541], ["O", 0.9797, 0.593, 0.9168], ["La", 0.1752, 0.9516, 0.7223], ["O", 0.8691, 0.9585, 0.6703], ["O", 0.3496, 0.6929, 0.9608], ["O", 0.1646, 0.8248, 0.9575], ["O", 0.9092, 0.7649, 0.8739], ["O", 0.5134, 0.9984, 0.6198], ["La", 0.8979, 0.7812, 0.6502], ["O", 0.3162, 0.1657, 0.6235], ["O", 0.9907, 0.9621, 0.6182], ["O", 0.7774, 0.8983, 0.7691], ["La", 0.9574, 0.7822, 0.9298], ["O", 0.1643, 0.7472, 0.7344], ["La", 0.346, 0.9894, 0.6504], ["O", 0.1225, 0.233, 0.8909], ["La", 0.7496, 0.0998, 0.9439], ["O", 0.4517, 0.488, 0.6191], ["O", 0.755, 0.1065, 0.7035], ["O", 0.1586, 0.8061, 0.6219], ["La", 0.1495, 0.5615, 0.9359], ["O", 0.1286, 0.3552, 0.9617], ["La", 0.4792, 0.5074, 0.8138], ["La", 0.6564, 0.5709, 0.7116], ["O", 0.9881, 0.3098, 0.7995], ["O", 0.039, 0.3942, 0.7409], ["La", 0.5995, 0.1834, 0.7111], ["O", 0.3188, 0.6512, 0.6208], ["O", 0.5695, 0.1936, 0.6632], ["O", 0.6137, 0.5734, 0.7656], ["O", 0.9986, 0.8938, 0.8109], ["La", 0.8096, 0.3731, 0.6491], ["La", 0.4761, 0.3581, 0.6546], ["La", 0.7721, 0.3352, 0.8125], ["O", 0.9612, 0.4773, 0.8515], ["La", 0.3825, 0.7706, 0.7115], ["O", 0.4681, 0.3414, 0.7174], ["La", 0.058, 0.0201, 0.8672], ["La", 0.45, 0.2303, 0.8583], ["O", 0.374, 0.9812, 0.7002], ["Sc", 0.4949, 0.6677, 0.6418], ["O", 0.8102, 0.6185, 0.9634], ["O", 0.5328, 0.468, 0.8595], ["O", 0.3085, 0.3412, 0.7749], ["O", 0.6765, 0.2616, 0.8557]]}, "definitions": "The barrier for holes is the channel's valence edge less the insulator's, and that for electrons is the insulator's conduction edge less the channel's. By our own rule, the glass's valence edge passes over one filled level for every 20 anions, which in oxides usually puts it 0.2 to 0.7 eV under the highest, and with nitrogen can put it further. Its conduction edge passes over up to as many empty levels that are spread over fewer than ten atoms.", "run_times": ["r²SCAN and HSE06 on the channel's crystal (4 atoms): 11 s on 16 vCPUs (Intel Xeon).", "melt, quench and vibrations of the glass with PET-MAD, 6 runs (95 atoms): 1,626 to 1,825 s each on 4 vCPUs (AMD EPYC).", "r²SCAN relaxation of the glass in the DFT code, 6 runs (95 atoms): 167 to 710 s each on 16 vCPUs (AMD EPYC, Intel Xeon).", "levels of the glass in the DFT code, once with HSE06 and twice with dielectric-dependent PBE0, 6 runs (95 atoms): 281 to 521 s each on 16 vCPUs (AMD EPYC).", "melt and quench of the insulator on the channel with PET-MAD, 10 runs (277 atoms): 758 to 1,198 s each on 16 vCPUs (AMD EPYC, Intel Xeon).", "r²SCAN relaxation of the stack in the DFT code, 10 runs (367 atoms): 525 to 1,935 s each on 16 vCPUs (Intel Xeon)."]}